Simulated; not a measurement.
{"formula": "La6ScIn5", "space_group": "P2/m", "property": "magnetic moments under pressure", "method": {"name": "r²SCAN, from cells of slightly less and more volume with the shape and atoms relaxed, at 0 K", "program": "dft", "known_error": "In our tests of r²SCAN on three strongly magnetic metals, the net moment's fall with pressure was within 12% of the measured one in two of them, but three times too small in YFe₂, and in 29 crystals whose d ln m/d ln V was 1 or more, another meta-GGA found no magnetic order in half, and typically differed by a factor of two in the rest."}, "notes": ["The remaining notes are on the crystal's structure and ground state.", "r²SCAN can give a metal moments that are too large, or that the real one lacks, and can choose the wrong order."], "caution": "The crystal's structure or ground state is in some doubt; see the notes after the results.", "values": {"log_moment_slope_with_log_volume": 2.95, "hydrostatic_bulk_modulus_GPa": 42.5}, "structure": {"cell": {"a": 5.989, "b": 7.02, "c": 8.793, "beta": 97.33}, "sites": [["La", "2i", 0, 0.2654, 0], ["La", "4o", 0.2964, 0.2529, 0.6554], ["Sc", "1d", 0.5, 0, 0], ["In", "1e", 0.5, 0.5, 0], ["In", "2m", 0.2127, 0, 0.3054], ["In", "2n", 0.2039, 0.5, 0.3215]], "relaxed_in": "r²SCAN", "starting_structure": "a calculated one from the Alexandria database"}, "ground_state": {"method": "r²SCAN", "program": "dft", "energy_above_hull_meV_per_atom": 66, "magnetic_order": "antiferromagnetic", "kind_of_order_is_decided_in_this_method": false}, "notes_on_the_results": {"notes": ["With 2% less and more volume (steps of 0.02 in ln V), and the shape and atoms relaxed, in the same magnetic order, the pressure changes by +0.88 and −0.82 GPa, which is a bulk modulus of 42.5 GPa. Each 1% of volume changes a by 0.14%, b by 0.57% and c by 0.35%, and the angles too.", "The integral of the spin density's size, which is 0.19 μB per atom, changes by −6.15% when squeezed and by +5.65% when stretched, so d ln m/d ln V is 2.95.", "The remaining notes are on the crystal's structure and ground state.", "The magnetic order is undecided, since the lowest states are too close to rank with confidence."]}, "run_times": {"this_property": ["r²SCAN relaxation in a fixed cell, 9 runs (24 atoms, 140 k-points, spin-polarised): from 5.0 min (2 steps) to 8.9 min (4 steps) on 16 vCPUs (Intel Xeon), summing to 62 min."]}}